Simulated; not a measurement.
{"formula": "BaWO4", "space_group": "I4_1/a", "property": "the electronic and static permittivities, Born charges and optical vibrations at Γ", "method": {"name": "the dielectric response, starting from the crystal as relaxed in r²SCAN", "program": "our DFT code", "run_in": "r²SCAN", "as_run": ["Our DFT code calculated the response to a field and the vibrations at Γ by perturbation theory in r²SCAN, for the relaxed crystal."], "by_quantity": ["birefringence: r²SCAN, of the electrons alone, at long wavelengths; in size", "refractive index: r²SCAN, of the electrons alone, at long wavelengths"], "in_general": "Perturbation theory gives the electronic permittivity and, except in most magnets, the Born charges. Where it can't take the ground state's functional, another stands in. Harmonic vibrations give the ions' part. Against measurements, r²SCAN's electronic permittivity was typically 5% off (HSE06's 2%), at worst 31% high or 66% low, and the top frequency 3%. Across 120 crystals, r²SCAN's static permittivity was typically 4% off below 20, and 21% above. Our DFT code gives the electrons' response and force constants. A repeat uses VASP. Our own scripts take slopes where runs give only forces or Berry phases, impose symmetry and sum rules, find the modes, and apply Gonze and Lee's formulas."}, "notes": ["Our DFT code calculated the response to a field and the vibrations at Γ by perturbation theory in r²SCAN, for the relaxed crystal."], "structure": {"origin_choice": 2, "cell": {"a": 5.644, "c": 12.687}, "sites": [["Ba", "4a", 0, 0.25, 0.125], ["W", "4b", 0, 0.25, 0.625], ["O", "16f", 0.125, 0.0196, 0.7036]], "relaxed_in": "r²SCAN", "starting_structure": "a calculated one from the Materials Project"}, "values": {"electronic_permittivity": 3.27, "static_permittivity": 8.7, "refractive_index": 1.807, "birefringence": 0.0, "lowest_optical_vibration_at_Γ_in_cm⁻¹": 62, "highest_vibration_at_Γ_without_the_longitudinal_shift_in_cm⁻¹": 938, "highest_vibration_at_Γ_with_the_longitudinal_shift_in_cm⁻¹": 938}, "notes_on_the_results": {"notes": ["Electronic permittivity ε∞, with the ions held: 3.27 in the plane of a and b and 3.27 along c, with a mean of 3.27. Well below the gap and above the vibrations, the mean gives a refractive index of 1.807, and the birefringence is 0.000.", "Born charges in e, as means over directions: Ba +2.99, W +4.02, O −1.75 (principal values −3.22, −1.15 and −0.89).", "Static permittivity, with the ions free and the cell held: 9.23 in the plane of a and b and 7.60 along c, with a mean of 8.69. Of the 5.42 that the ions add to the mean, 2.60 comes from the vibration at 102 cm⁻¹ (kinetic energy 50% O, 39% Ba and 11% W), 0.87 from that at 115 cm⁻¹ (63% Ba and 31% W) and 0.53 from that at 134 cm⁻¹ (58% O, 25% Ba and 17% W). The polar vibrations' mean frequency, weighted by what each adds and taken over inverse squares, is 124 cm⁻¹.", "Optical vibrations at Γ, without the longitudinal shift, run from 62 to 938 cm⁻¹, and number 33. The lowest one's kinetic energy is 73% W, 15% O and 12% Ba, and the highest one's 100% O. With the field that a long polar wave brings, the polar vibrations reach 901 cm⁻¹ at most, so the highest frequency is still the 938 of one that isn't polar."]}, "run_times": {"this_calculation": ["Our DFT code, r²SCAN DFPT Γ-point phonons, permittivity and Born charges with their ground state (12 atoms, 4×4×4 k-mesh): 1.8 min on 16 vCPUs (Intel Xeon)."]}}